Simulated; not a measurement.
{"formula": "Cu2In2Se3S", "space_group": "C2", "property": "point defect", "of": {"defect": "S vacancy"}, "method": {"name": "HSE06 supercell at one k-point, with the atoms held where r²SCAN left them after a search in PBEsol, and corrected for its size", "program": "VASP 6.6.1, with our DFT code for the band gap and the permittivities, and pydefect 0.10.1 for the correction", "known_error": "Seven anion vacancies' levels were 0.5 eV from measured ones on average."}, "notes": ["VASP then ran HSE06 on one of the defect's structures and on the perfect cell, with the atoms held. Those are the states that were stable in r²SCAN or might become so, and the hybrid hasn't tested any other charge. The valence-band top is the perfect cell's highest level, moved by r²SCAN's step from its k-point to the true top, and the gap of 0.9 eV is HSE06's by our DFT code.", "The remaining notes are on the crystal's structure and ground state.", "r²SCAN puts Cu's and Ag's filled d levels too high, so such a compound's gap is typically 0.6 to 1.1 eV too narrow, and can close."], "caution": "Some of these results are doubtful; see the notes after them.", "structure": {"cell": {"a": 12.878, "b": 5.727, "c": 5.736, "beta": 116.42}, "sites": [["Cu", "4c", 0.118, 0, 0.8516], ["In", "4c", 0.1237, 0.4808, 0.3776], ["Se", "2a", 0, 0.7674, 0], ["Se", "4c", 0.2502, 0.2362, 0.2175], ["S", "2b", 0, 0.215, 0.5]], "relaxed_in": "r²SCAN", "starting_structure": "a calculated one, made by putting other elements into a structure from the Materials Project or the Crystallography Open Database and relaxing it with the learned potential PET-OMat"}, "values": {"host_band_gap_eV": 0.88, "stable_charges": [0], "further_charges_may_be_stable": true, "transition_levels": []}, "ground_state": {"method": "r²SCAN", "program": "our DFT code", "energy_above_hull_meV_per_atom": 2, "magnetic_order": "none"}, "notes_on_the_results": {"notes": ["Charges from +2 to 0 were calculated, in a supercell of 48 atoms whose images lie 10.7 Å apart. There, at one mean-value k-point, away from Γ, VASP relaxed six defect structures with PBEsol, and then, with r²SCAN, the best at each charge that the defect held. A relaxation stops, often at its first step in the second functional, once it is predicted to gain under 4 meV more in the first or 8 meV in the second, and that gain is counted. One that runs out of steps may have up to 50 meV left. The size correction (after Kumagai and Oba) uses a static permittivity of 12.3 to 13.2 by axis, from our DFT code's perturbation theory with r²SCAN. That functional gives this crystal a direct gap of only 0.15 eV, so the permittivity is a rough one, from a coarse k-mesh that avoids the points of high symmetry.", "The defect is neutral at every Fermi level, with no level found in the gap. No positive state was found to be stable in the gap. No negative state was found to be stable in the gap.", "Counting from the valence-band top, the study from r²SCAN's energies, in the same gap, has no level in the gap.", "At a charge of 0, its 2 nearest Cu (at first 2.27 Å away) move about 0.7 Å outwards, and its 2 nearest In (at first 2.52 Å away) move about 0.5 Å inwards.", "No run was made at a negative charge, since the search stops where PBEsol shows no level of the defect's own for more electrons, so such a state isn't ruled out."]}, "run_times": {"this_property": ["Our DFT code, r²SCAN single point (8 atoms, 48 k-points): 13 s on 4 vCPUs (AMD EPYC).", "Our DFT code, HSE06 single point, 2 runs (8 atoms, 75 k-points): 71 s to 1.7 min each on 16 vCPUs (AMD EPYC).", "Our DFT code, HSE06 single point with band energies (8 atoms, 75 k-points, bands at 5 k-points): 98 s on 16 vCPUs (AMD EPYC).", "Our DFT code, r²SCAN single point with band energies (8 atoms, 5×5×5 k-mesh, bands at 4 k-points): 17 s on 4 vCPUs (AMD EPYC).", "Our DFT code, r²SCAN DFPT permittivity and Born charges with their ground state (8 atoms, 50 k-points): 2.9 min on 16 vCPUs (AMD EPYC).", "Our DFT code, r²SCAN DFPT Γ-point phonons with their ground state (8 atoms, 50 k-points): 15 min on 16 vCPUs (AMD EPYC).", "pydefect, finite-size charge corrections, 3 runs: 2 to 3 s each on 4 vCPUs (AMD EPYC), summing to 8 s.", "Its runs, timed or not, include those on the perfect crystal, and the semilocal search for the defect's structures."]}}